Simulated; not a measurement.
{"formula": "InPSe3S", "space_group": "P1", "property": "dielectric response", "method": {"name": "r²SCAN perturbation theory for the field, and r²SCAN+rVV10 finite displacements for the vibrations, at 0 K", "program": "dft", "known_error": "In our tests against measurements, in r²SCAN, electronic permittivities of main-group and closed-shell compounds were typically 4% too high (65 crystals), and static ones under 20 were 4% off (85, mostly measured at room temperature)."}, "notes": ["The indices and the reflectance, at normal incidence, hold well below the gap and above the vibrations, and the polarisability is by Clausius and Mossotti's relation. A single permittivity is a mean over directions, and the single index and the reflectance follow from the mean electronic permittivity. The principal indices are listed lowest first, and the birefringence is their spread.", "Tensors have x along a and y in the plane of a and b, and a Born tensor is that of the atom at its site's listed position, with a row for each direction of the field. An element's sites are numbered in the structure's order.", "The listed frequencies are harmonic, at Γ and transverse, with each degenerate set given once. Stability away from Γ wasn't calculated.", "The static permittivity is for a cell that keeps its shape, so it leaves out any part from a piezoelectric strain.", "The remaining notes are on the crystal's structure and ground state.", "The gap in r²SCAN+rVV10 is typically 20 to 30% too narrow, by our tests."], "values": {"static_permittivity": 9.63, "electronic_permittivity": 6.32, "ionic_permittivity": 3.32, "refractive_index": 2.51, "principal_refractive_indices": [2.455, 2.505, 2.578], "birefringence": 0.123, "reflectance_below_the_gap": 0.185, "electronic_polarisability_Å3_per_formula_unit": 24.6, "static_permittivity_tensor": [[9.17, -0.07, 0.1], [-0.07, 8.81, 0.18], [0.1, 0.18, 10.9]], "electronic_permittivity_tensor": [[6.27, 0.02, 0], [0.02, 6.14, 0.24], [0, 0.24, 6.53]], "born_charges_e": [{"site": "In", "mean": 2.99, "tensor": [[2.97, -0.76, 0.01], [0.85, 2.94, -0.06], [0.03, 0, 3.05]]}, {"site": "P", "mean": 2.64, "tensor": [[2.48, 1.1, 0.01], [-1.05, 2.53, -0.03], [0.13, -0.1, 2.9]]}, {"site": "Se1", "mean": -1.38, "tensor": [[-0.98, -0.01, -0.17], [0.12, -1.67, 0.47], [-0.12, 0.55, -1.48]]}, {"site": "Se2", "mean": -1.31, "tensor": [[-1.67, -0.03, -0.34], [0.08, -0.84, -0.04], [-0.55, 0.01, -1.42]]}, {"site": "Se3", "mean": -1.22, "tensor": [[-0.8, -0.04, -0.22], [0.02, -1.65, -0.47], [-0.31, -0.6, -1.2]]}, {"site": "S", "mean": -1.72, "tensor": [[-1.99, -0.26, 0.71], [-0.01, -1.31, 0.13], [0.81, 0.14, -1.85]]}], "infrared_active_frequencies_cm-1": [55, 66, 88, 108, 124, 144, 170, 184, 207, 220, 265, 295, 410, 433, 517], "permittivity_that_each_adds": [0.41, 0.44, 0.71, 0.28, 0.1, 0.19, 0.02, 0.01, 0.21, 0.25, 0.06, 0.14, 0.19, 0.15, 0.15], "other_optical_frequencies_cm-1": [], "highest_polar_longitudinal_frequency_cm-1": 537}, "structure": {"cell": {"a": 5.828, "b": 5.89, "c": 6.224, "alpha": 118.25, "beta": 117.39, "gamma": 89.58}, "sites": [["In", "1a", 0, 0, 0], ["P", "1a", 0.7572, 0.2538, 0.4947], ["Se", "1a", 0.1302, 0.1786, 0.7487], ["Se", "1a", 0.4392, 0.8795, 0.2517], ["Se", "1a", 0.622, 0.5721, 0.7438], ["S", "1a", 0.8335, 0.3656, 0.2634]], "relaxed_in": "r²SCAN+rVV10", "starting_structure": "a calculated one from the Open Quantum Materials Database"}, "ground_state": {"method": "r²SCAN+rVV10", "program": "dft", "energy_above_hull_meV_per_atom": 23, "magnetic_order": "none"}, "notes_on_the_results": {"notes": ["Of the 3.32 that the ions add to the mean permittivity, 0.71 comes from the vibration at 88 cm⁻¹ (kinetic energy 61% Se and 39% In), 0.44 from that at 66 cm⁻¹ (69% Se, 16% S and 13% In) and 0.41 from that at 55 cm⁻¹ (83% Se and 14% In). The polar vibrations' mean frequency, weighted by what each adds and taken over inverse squares, is 93 cm⁻¹.", "The lowest optical vibration's kinetic energy is 83% Se and 14% In, and the highest one's 59% P and 40% S."]}, "run_times": {"this_property": ["r²SCAN+rVV10 finite-difference Γ-point phonons with their ground state (6 atoms, 5×5×5 k-mesh): 2.7 min on 16 vCPUs (Intel Xeon).", "r²SCAN DFPT permittivity and Born charges with their ground state (6 atoms, 5×5×5 k-mesh, further k-points of its own for the field's response): 21 s on 16 vCPUs (AMD EPYC).", "Together these used 49 vCPU-minutes."]}}